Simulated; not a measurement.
{"formula": "Cu3NbSe4", "space_group": "P-43m", "property": "shifts of the vibrations at Γ with pressure", "method": {"name": "harmonic modes at Γ, from force constants by perturbation theory in r²SCAN, in cells with 2% less and more volume, with the shape and atoms relaxed", "program": "The DFT code, with our own scripts for the modes and their slopes", "known_error": "In our tests on 14 insulators without moments, half of 62 measured slopes, all under 10 cm⁻¹ per GPa, were met within 0.4, and nine in ten within 1.1."}, "notes": ["A Grüneisen parameter is −d ln ν/d ln V, and a slope is that times the frequency over the bulk modulus, both at zero pressure and 0 K.", "In our tests, two codes' Grüneisen parameters differed by up to 0.15 for lines above 170 cm⁻¹, and mostly by up to 0.4 for those from 90 to 150, and none under 90 was compared. For a line near 90 cm⁻¹ that pressure softens fast, they were −5.9 and −4.4.", "Polar modes are taken at their transverse frequencies.", "The remaining notes are on the crystal's structure and ground state.", "r²SCAN puts Cu's and Ag's filled d levels too high, so such a compound's gap is typically 0.6 to 1.1 eV too narrow, and can close."], "structure": {"cell": {"a": 5.663}, "sites": [["Cu", "3c", 0, 0.5, 0.5], ["Nb", "1b", 0.5, 0.5, 0.5], ["Se", "4e", 0.2505, 0.2505, 0.2505]], "relaxed_in": "r²SCAN", "starting_structure": "a calculated one from the Materials Project"}, "values": {"highest_mode_slope_cm-1_per_GPa": 1.8, "highest_mode_gruneisen_parameter": 0.22, "least_gruneisen_parameter_of_modes_from_50_cm-1": -0.2, "modes": [{"frequency_cm-1": 77, "symmetry": "T1", "allowed_in": "neither Raman nor infrared", "gruneisen_parameter": -0.2, "slope_cm-1_per_GPa": -0.5, "kinetic_energy_and_motion": "Cu 61%, Se 39%"}, {"frequency_cm-1": 134, "symmetry": "T2", "allowed_in": "Raman and infrared", "gruneisen_parameter": 1.0, "slope_cm-1_per_GPa": 3.4, "kinetic_energy_and_motion": "Cu 54%, Nb 26%, Se 20%"}, {"frequency_cm-1": 143, "symmetry": "T2", "allowed_in": "Raman and infrared", "gruneisen_parameter": 0.9, "slope_cm-1_per_GPa": 3.4, "kinetic_energy_and_motion": "Cu 49%, Se 48%"}, {"frequency_cm-1": 169, "symmetry": "E", "allowed_in": "Raman", "gruneisen_parameter": 1.0, "slope_cm-1_per_GPa": 4.5, "kinetic_energy_and_motion": "Se 100%"}, {"frequency_cm-1": 170, "symmetry": "T1", "allowed_in": "neither Raman nor infrared", "gruneisen_parameter": 2.02, "slope_cm-1_per_GPa": 8.9, "kinetic_energy_and_motion": "Se 61%, Cu 39%; stretches Cu–Se"}, {"frequency_cm-1": 184, "symmetry": "T2", "allowed_in": "Raman and infrared", "gruneisen_parameter": 1.68, "slope_cm-1_per_GPa": 8.1, "kinetic_energy_and_motion": "Cu 60%, Se 40%; stretches Cu–Se"}, {"frequency_cm-1": 243, "symmetry": "A1", "allowed_in": "Raman", "gruneisen_parameter": 0.0, "slope_cm-1_per_GPa": 0.0, "kinetic_energy_and_motion": "Se 100%; stretches Nb–Se"}, {"frequency_cm-1": 316, "symmetry": "T2", "allowed_in": "Raman and infrared", "gruneisen_parameter": 0.22, "slope_cm-1_per_GPa": 1.8, "kinetic_energy_and_motion": "Nb 55%, Se 39%; stretches Nb–Se"}], "bulk_modulus_GPa": 38}, "ground_state": {"method": "r²SCAN", "program": "dft", "energy_above_hull_meV_per_atom": 0, "magnetic_order": "none"}, "notes_on_the_results": {"notes": ["A separate calculation of its harmonic spectrum, by frozen waves, found no imaginary mode at its own wavevectors."]}, "run_times": {"this_property": ["r²SCAN relaxation in a fixed cell, 3 runs (8 atoms, 256 k-points): from 16 s (2 steps) to 20 s (3 steps) on 4 vCPUs (AMD EPYC), summing to 56 s.", "r²SCAN DFPT Γ-point phonons with their ground state, 3 runs (8 atoms, 5×5×5 k-mesh): 20 to 25 s each on 16 vCPUs (AMD EPYC), summing to 66 s.", "Together these used 21 vCPU-minutes."]}}